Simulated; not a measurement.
{"formula": "K2PbUO6", "space_group": "Fm-3m", "property": "spin–orbit splittings at the band edges", "method": {"name": "r²SCAN with spin–orbit coupling", "program": "dft", "known_error": "In our tests on 11 semiconductors with no atom heavier than tellurium, r²SCAN's split-off energies were typically 5% under the measured ones (in Carrier and Wei, arXiv:cond-mat/0403409), while its gaps are usually too narrow, and its spin splittings have had only one test against measurement (Sakano et al., arXiv:1205.3005)."}, "notes": ["The bands, and so the gap, were made self-consistent with spin–orbit coupling, with no atom moved.", "The crystal has an inversion, which with time reversal keeps every level twofold, so no band's spins are split.", "The remaining notes are on the crystal's structure and ground state.", "Where empty 5f levels set the gap, that in r²SCAN can be far narrower than a hybrid functional's, and we haven't tested it against measurement.", "With spin–orbit coupling a gap in r²SCAN is usually too narrow, so it needn't be nearer the real one than the gap without."], "values": {"r²SCAN_gap_without_the_coupling_eV": 2.23, "r²SCAN_gap_with_the_coupling_eV": 1.84, "valence_top_at": "L", "conduction_bottom_at": "X", "valence_spin_splitting_meV": 0, "valence_spin_splitting_coefficient_α_eV_Å": 0, "conduction_spin_splitting_meV": 0, "conduction_spin_splitting_coefficient_α_eV_Å": 0}, "structure": {"cell": {"a": 8.482}, "sites": [["K", "8c", 0.25, 0.25, 0.25], ["Pb", "4a", 0, 0, 0], ["U", "4b", 0.5, 0.5, 0.5], ["O", "24e", 0.2561, 0, 0]], "relaxed_in": "r²SCAN", "starting_structure": "a calculated one from the Alexandria database"}, "ground_state": {"method": "r²SCAN", "program": "dft", "energy_above_hull_meV_per_atom": 0, "magnetic_order": "none"}, "notes_on_the_results": {"notes": ["Without the coupling, neither edge is a threefold level that lies clear of the other bands, so no split-off energy is given."]}, "run_times": {"this_property": ["r²SCAN+SOC single point with band energies (10 atoms, 4×4×4 k-mesh, with a search for the band edges over many further k-points): 5 s on 16 vCPUs (AMD EPYC)."]}}